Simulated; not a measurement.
{"formula": "MoPt2Cu", "space_group": "P4/mmm", "property": "electric field gradients and quadrupole couplings", "method": {"name": "r²SCAN", "program": "dft", "known_error": "These runs use's own PAW data, which differ from the ground state's."}, "notes": ["The gradients are for atoms at rest. Vzz is the tensor's principal value of largest size. A coupling is the size of eQVzz/h, for the isotope's tabulated quadrupole moment Q (Stone, IAEA, INDC(NDS)-0833, 2021).", "Spin–orbit coupling is left out, which can move the gradients at and beside Pt. In our tests it moved some heavy elements' by next to nothing, and Bi's in Bi₂Se₃ by over half.", "We haven't compared a gradient at Pt with measurement, so the known error doesn't cover it."], "caution": "Some of these results are doubtful; see the notes after them.", "values": {"sites": {"Mo": {"Vzz_1e21_V_per_m2": 0.04}, "Pt": {"Vzz_1e21_V_per_m2": 3.48, "asymmetry": 0.0, "Vzz_axis": "along c"}, "Cu": {"Vzz_1e21_V_per_m2": 1.73, "asymmetry": 0.0, "isotope": "63Cu", "quadrupole_coupling_size_MHz": 9.18, "highest_NQR_line_MHz": 4.59}}}, "structure": {"cell": {"a": 2.761, "c": 7.495}, "sites": [["Mo", "1a", 0, 0, 0], ["Pt", "2h", 0.5, 0.5, 0.257], ["Cu", "1b", 0, 0, 0.5]], "relaxed_in": "r²SCAN", "starting_structure": "a calculated one from the Alexandria database"}, "ground_state": {"method": "r²SCAN", "program": "dft", "energy_above_hull_meV_per_atom": 0, "magnetic_order": "none"}, "notes_on_the_results": {"notes": ["By Löwdin's projections in the DFT code, Pt's d orbitals hold 8.94 electrons, and dxy + dx²−y² − (dxz + dyz)/2 − dz² is −0.03, with z along the axis of Vzz. These counts move charge from anions to cations, so they compare only between sites with like neighbours, and to about 0.03 electron. A positive imbalance makes Vzz more positive, but uneven p orbitals, which aren't counted, often outweigh it.", "The gradient at Pt is what is left of large parts that cancel.", "At Mo and Cu, a coarser mesh of k-points may change the gradient by up to a quarter, or by 0.04 × 10²¹ V/m² where it is small.", "At Mo the asymmetry comes out as 0.00, and 95Mo's coupling and highest NQR line as 0.02 and 0.006 MHz. Only Vzz is given as a value, and it shows only that the gradient is near zero, since in a metal so small a one may be mostly the k-mesh's noise."]}, "run_times": {"this_property": ["r²SCAN single point with electric field gradients (4 atoms, 17,600 k-points): 1.8 min on 4 vCPUs (Intel Xeon).", "r²SCAN single point with electric field gradients on a coarser k-mesh as a check (4 atoms, 6,776 k-points): 52 s on 4 vCPUs (Intel Xeon).", "r²SCAN single point (4 atoms, 3,468 k-points): 26 s on 4 vCPUs (AMD EPYC).", "Together these used 12 vCPU-minutes."]}}